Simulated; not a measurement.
{"formula": "HgMnI3", "space_group": "P-1", "property": "altermagnetism and spin splitting", "method": {"name": "r²SCAN+U+rVV10 (U = 1.7 eV on Mn)", "program": "dft", "known_error": "Its classing of a given order agreed with a second analysis for all 137 antiferromagnets in our tests, so it is as sure as the calculated order and structure."}, "notes": ["These values belong to the calculated collinear order, which may well not be the real one, and another order would have others.", "The values leave out spin–orbit coupling.", "The remaining notes are on the crystal's structure and ground state.", "In our tests on five chlorides and bromides, the gap in r²SCAN with a U was up to 1.5 eV too narrow.", "r²SCAN+U+rVV10 can choose the wrong magnetic order, or give one to a crystal that really has none."], "caution": "The crystal's structure or ground state is in some doubt; see the notes after the results.", "values": {"is_altermagnet": false, "largest_spin_moment_within_a_sphere_μB": 4.48}, "structure": {"cell": {"a": 6.686, "b": 7.861, "c": 7.945, "alpha": 92.08, "beta": 90.79, "gamma": 114.28}, "sites": [["Hg", "2i", 0.1345, 0.4961, 0.1193], ["Mn", "2i", 0.3608, 0.0325, 0.8175], ["I", "2i", 0.1074, 0.7593, 0.6003], ["I", "2i", 0.2468, 0.0023, 0.1498], ["I", "2i", 0.4414, 0.3884, 0.7349]], "relaxed_in": "r²SCAN+U+rVV10 (U = 1.7 eV on Mn)", "starting_structure": "a calculated one from the Alexandria database"}, "ground_state": {"method": "r²SCAN+U+rVV10", "program": "dft", "energy_above_hull_meV_per_atom": 65, "magnetic_order": "antiferromagnetic"}, "notes_on_the_results": {"notes": ["In the calculated order, spins are opposed in all of the Mn–Mn pairs at 3.59 Å. The real crystal's pattern can be another.", "It isn't an altermagnet, since a translation takes one spin's atoms to the other's, which makes the two spins' bands the same at every k-point. None of the orders that were searched is one.", "The remaining notes are on the crystal's structure and ground state.", "The crystal's relaxation moved far from the starting structure.", "The crystal's relaxation began in space group P1 with 10 atoms in the primitive cell, and ended within 0.03 Å of the higher symmetry of space group P-1."]}}